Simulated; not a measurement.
{"formula": "CoNi5Pt6", "space_group": "Cmmm", "property": "orbital make-up of the electronic states", "method": {"name": "r²SCAN, with Löwdin's projections of the states", "program": "our DFT code", "known_error": "In our tests on 61 crystals, our DFT code and VASP agreed within 0.05 eV on a centre and 1 point on a share nine times in ten, but another choice of orbitals often changes a share by 10 to 60% of itself, and typically moves a centre by 0.1 eV, or by 0.3 for an early metal's d and 0.7 for a metal's p."}, "notes": ["Our DFT code projects the states on free atoms' orbitals, made orthogonal by Löwdin's method, and our own script averages over energy, so counts and shares are approximate.", "A shell's centre is the mean energy of the middle 80% of its filled states, over all its element's atoms, and its marks are the means around their 10% and 90% points. Its count includes its share of the bonds, so a formally empty shell has one too.", "Energies are from the Fermi level, and states are counted down to −12 eV. A shell may have gaps between its marks, so its centre is a mean and needn't be a level. Weight in a distant band can pull a mark far out, and the centre too.", "Densities of states are of both spins, and are converged to about 5%, except beside narrow peaks and in dips. Those at the Fermi level are averaged over about 0.1 eV, so beside a steep edge they take in its tail.", "The rest of the states lies in shells that aren't named, such as most elements' outer s, or in no orbital, as between the atoms. Most metals' empty p shells aren't projected on, so their neighbours' counts and shares take in part of that weight.", "These states are calculated without spin–orbit coupling, which would split Pt 5d.", "The remaining notes are on the crystal's structure and ground state.", "r²SCAN can give a metal moments that are too large, or that the real one lacks, and can choose the wrong order."], "values": {"filled_shells": {"Co 3d": {"electrons_per_atom": 7.6, "centre_eV": -2.98, "lower_mark_eV": -5.4, "upper_mark_eV": -0.7}, "Ni 3d": {"electrons_per_atom": 8.7, "centre_eV": -2.08, "lower_mark_eV": -4.4, "upper_mark_eV": -0.6}, "Pt 5d": {"electrons_per_atom": 9.0, "centre_eV": -3.75, "lower_mark_eV": -6.1, "upper_mark_eV": -1.1}}, "states_at_the_fermi_level_per_eV_per_atom": 0.89, "mean_states_per_eV_per_atom_in_ranges_from_the_fermi_level": {"−1.5 to 0 eV": 1.56, "−0.3 to 0 eV": 0.98, "0 to 0.3 eV": 0.92, "0 to 1.5 eV": 0.68}, "shares_at_the_fermi_level_percent": {"Ni 3d": 53, "Pt 5d": 25, "Co 3d": 13, "the rest": 9}, "states_at_the_fermi_level_per_eV_per_atom_of_its_element": {"Co 3d": 1.38, "Ni 3d": 1.13, "Pt 5d": 0.44}}, "structure": {"cell": {"a": 3.841, "b": 11.526, "c": 7.145}, "sites": [["Co", "2a", 0, 0, 0], ["Ni", "2d", 0, 0, 0.5], ["Ni", "4i", 0, 0.3342, 0], ["Ni", "4j", 0, 0.3333, 0.5], ["Pt", "4l", 0, 0.5, 0.2505], ["Pt", "8n", 0, 0.1673, 0.2501]], "relaxed_in": "r²SCAN", "starting_structure": "a calculated one from the Alexandria database"}, "ground_state": {"method": "r²SCAN", "program": "our DFT code", "energy_above_hull_meV_per_atom": 0, "magnetic_order": "ferromagnetic"}, "notes_on_the_results": {"notes": ["Within 1.5 eV of the Fermi level the density of states, per eV and atom and averaged over about 0.1 eV, is highest (2.33) at −1.45 eV. Within 1.5 eV of the Fermi level it is lowest (0.25) at the upper end of that range."]}, "run_times": {"this_property": ["Our DFT code, r²SCAN single point with density of states (12 atoms, 500 k-points, 2,916-point k-mesh for the density of states, spin-polarised): 2.4 min on 16 vCPUs (AMD EPYC)."]}}